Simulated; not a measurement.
{"material": "amorphous SiO₂/largely crystalline HfO₂ with an oxide layer of 75% Gd and 25% Ge", "family": "dipole layers between amorphous silica and largely crystalline hafnia", "design": {"dopant": "Ge", "codopant": "Gd", "share": 75}, "added_cations_1e14_per_cm2": {"Gd": 5.44, "Ge": 1.81}, "method": "Learned potentials made this structure. NEP89 quenched the two films, and PET-MAD relaxed them, and then, with every mass set to 25 u, melted the middle of the stack at 5000 K, held it at 3200 K for 4.5 ps, cooled it to 1400 K in 9 ps and then to 100 K, and relaxed it. r²SCAN in VASP at 420 eV (PAW, Γ point, dipole correction) then relaxed it for up to 12 steps, towards 0.12 eV/Å. Atoms tagged 0 stayed where the potentials put them, and those tagged 2 moved as one body. A threshold shift is the vacuum step of a blank, which is the same stack with a layer of HfO₂, less this stack's. The learned potential is poor for open 4f shells, so it melted Y in place of Gd, and only the DFT relaxation tells the two apart. There Gd is trivalent, with its 4f electrons held in the core, so their levels are left out of the gap. Our DFT code has no PAW file of Eu, Gd or Yb with 4f in the core, so VASP calculated these cells. The undoped ones are our DFT code's.", "check_against_measurements": "This method missed its check: for six elements, differences between mean shifts were 0.32 V off, where 0.25 was allowed and predicting no change gives 0.44. That supports a large change's direction, and not its size. The other quantities are unchecked. Measured with Gd alone, in other stacks: about −0.35 V from a cap of unknown dose, though +0.11 V without the gate's silicon overlayer (Caraveo-Frescas et al., Applied Physics Letters, 2012). No measured shift was compared for Ge.", "limits": "There is no silicon channel, gate metal or fixed charge, and the layer was put at the interface by hand. The potentials have no explicit long-range electrostatics. PET-MAD's energies favour large dipoles more than r²SCAN's do, so it probably exaggerates differences between layers. The slab's free faces can set its gap. The melt's height is fixed by an assumed volume for each oxide, which the added thickness mostly repeats.", "note": "This is one small glass. Its step scatters from glass to glass by 0.6 to 1.2 V, depending on the layer, so only the mean of many is a prediction. A state's shares are of its weight inside VASP's PAW spheres, and another division would give other shares.", "zero_of_the_shifts": "The blank only adds HfO₂ to HfO₂, which should shift nothing, yet its vacuum step lies 0.26 ± 0.05 V from that of the stack with no layer, for an unknown cause. So the zero of these shifts is unsure by about that much, and those from the blank were mostly more negative than the measured ones.", "threshold_shift_of_all_cells_V": {"mean": -0.382, "standard_error": 0.074, "cells": 127, "mean_from_the_stack_with_no_layer": -0.122}, "r2SCAN": {"vacuum_step_hafnia_less_silica_eV": -1.153, "slab_gap_eV": 3.604, "highest_filled_state_shares": {"O": 0.84, "Si": 0.0, "Hf": 0.0, "Gd": 0.15, "Ge": 0.0}, "lowest_empty_state_shares": {"O": 0.14, "Si": 0.0, "Hf": 0.84, "Gd": 0.01, "Ge": 0.01}, "threshold_shift_V": -0.34, "largest_force_left_eV_per_angstrom": 0.109, "dopants": {"Gd": {"effective_coordination_number": 5.07, "oxygen_bond_angstrom": 2.257, "share_of_its_oxygens_on_Si": 0.4, "share_of_its_oxygens_on_Hf": 0.48}, "Ge": {"effective_coordination_number": 4.17, "oxygen_bond_angstrom": 1.791, "share_of_its_oxygens_on_Si": 0.33, "share_of_its_oxygens_on_Hf": 0.33}}, "Si_O_Si_bridges": 43, "oxygens_on_one_Si": 11, "O_O_bonds": 0}, "HSE06_on_that_structure": {"slab_gap_eV": 4.701}, "structure_from_the_learned_potentials": {"cell_angstrom": [10.5, 10.5, 29.0], "elements": "O Si Si O O Si Si O O Si O O Si O O O O O Si O O O O O O O O O Si O O Si O O O Si Si O O O Si O O O Si O O Si O O Si Si Si O Si O O O O Si O O Si Si Si O Si Si O O O O Hf Hf O Hf Hf O O O Hf Hf O O O O O O O O O O Hf O O O Hf Hf Hf O O O O O O Hf O Hf O O O O O O O O O Hf Hf Hf O O O Hf O O O Hf O O Hf Hf Hf O O Hf O O Hf O O Hf O Hf O O Gd O Ge O O Gd O O O Gd O O Gd O O O Ge Gd Gd", "tags": "100010111110100100110000101010101110111100001000010111000110101000100110121112112212122212122221121221112221121211222221211111121211212222111122111111111111111111111", "positions_angstrom": [[10.484, 0.265, 9.69], [2.773, 7.508, 5.948], [5.548, 6.995, 6.752], [3.584, 1.217, 7.693], [2.245, 1.568, 9.819], [3.217, 6.475, 8.458], [10.15, 5.311, 10.498], [1.231, 5.191, 10.888], [4.169, 10.369, 10.227], [4.752, 0.058, 11.8], [8.33, 2.484, 9.048], [2.497, 7.604, 7.547], [1.117, 3.268, 12.626], [8.548, 8.969, 5.79], [0.393, 4.509, 6.526], [1.602, 10.425, 11.845], [6.854, 7.806, 7.264], [10.115, 5.268, 8.89], [3.713, 1.186, 9.303], [3.776, 1.458, 15.01], [9.142, 8.653, 8.36], [6.147, 5.694, 5.99], [2.276, 0.732, 5.56], [8.913, 0.657, 7.327], [0.193, 4.36, 13.285], [10.33, 0.14, 5.183], [0.456, 2.287, 11.492], [8.212, 4.478, 7.234], [1.047, 0.971, 10.744], [4.796, 1.503, 5.41], [9.151, 4.124, 11.013], [2.027, 4.667, 6.48], [2.942, 6.738, 10.012], [8.843, 9.36, 11.474], [4.892, 2.207, 9.645], [0.05, 9.358, 8.781], [5.315, 3.748, 9.492], [1.13, 1.765, 18.262], [6.341, 10.237, 11.861], [3.761, 9.272, 17.928], [6.69, 4.342, 6.691], [7.545, 0.778, 5.067], [4.416, 7.71, 5.796], [2.776, 3.269, 6.07], [7.749, 0.064, 11.125], [5.593, 3.934, 7.833], [2.401, 5.958, 5.512], [9.656, 5.201, 7.342], [9.346, 6.672, 6.731], [8.087, 1.65, 11.476], [8.824, 0.057, 5.795], [2.929, 5.255, 11.195], [9.987, 8.167, 11.373], [0.545, 8.377, 10.016], [1.202, 10.078, 5.888], [2.55, 5.073, 7.968], [4.798, 6.534, 8.112], [9.409, 6.661, 11.087], [4.144, 4.622, 10.207], [6.364, 1.635, 5.824], [6.66, 3.855, 10.412], [6.475, 1.238, 7.406], [8.063, 3.028, 10.556], [3.366, 1.736, 6.177], [7.773, 1.135, 8.389], [0.888, 9.844, 7.478], [4.864, 8.552, 16.882], [8.456, 7.984, 7.056], [6.737, 3.186, 5.579], [3.404, 6.291, 12.395], [7.45, 0.044, 9.528], [1.851, 8.677, 5.294], [4.591, 3.007, 19.863], [4.615, 2.158, 23.508], [4.574, 8.048, 15.42], [8.204, 3.122, 19.838], [1.134, 8.368, 19.803], [2.864, 1.009, 23.932], [8.426, 1.772, 18.232], [0.533, 8.018, 12.57], [2.862, 10.075, 22.404], [6.367, 10.074, 22.402], [0.994, 4.547, 18.275], [4.615, 3.411, 21.926], [8.332, 9.799, 18.383], [6.367, 8.701, 23.872], [9.865, 8.7, 23.884], [8.126, 8.663, 21.921], [4.467, 1.508, 18.164], [2.862, 6.262, 23.933], [6.246, 9.82, 20.033], [4.615, 0.686, 22.117], [9.862, 4.82, 22.408], [8.114, 5.939, 22.113], [6.366, 1.009, 23.931], [6.417, 2.025, 19.824], [8.074, 8.353, 19.76], [4.614, 7.408, 23.504], [1.276, 7.178, 15.981], [1.106, 8.662, 21.921], [8.117, 3.413, 21.924], [9.908, 9.749, 20.356], [6.288, 7.242, 20.044], [9.904, 7.259, 19.847], [1.114, 0.69, 22.115], [2.861, 4.822, 22.411], [4.613, 5.936, 22.118], [1.131, 3.23, 19.805], [6.238, 4.836, 16.478], [6.366, 3.45, 23.879], [2.845, 4.473, 20.284], [8.117, 0.689, 22.112], [1.046, 9.778, 18.377], [9.935, 2.008, 20.234], [1.113, 3.411, 21.928], [2.86, 8.702, 23.872], [6.364, 6.261, 23.931], [8.117, 2.156, 23.506], [6.364, 4.822, 22.408], [6.395, 5.736, 18.518], [4.616, 8.661, 21.921], [4.954, 7.168, 17.921], [1.091, 7.175, 17.988], [6.665, 0.619, 18.244], [1.535, 8.967, 15.269], [2.847, 1.973, 20.099], [9.776, 4.578, 20.174], [8.116, 7.408, 23.504], [2.909, 9.823, 20.292], [9.86, 3.448, 23.882], [9.964, 0.56, 18.809], [2.734, 0.516, 18.656], [1.111, 7.409, 23.505], [6.454, 4.55, 20.199], [9.861, 6.257, 23.933], [9.865, 10.07, 22.406], [9.864, 1.005, 23.933], [1.112, 5.937, 22.117], [4.608, 8.409, 19.808], [8.166, 4.342, 18.098], [6.536, 2.139, 16.662], [9.888, 5.853, 18.316], [2.864, 3.451, 23.884], [1.114, 2.155, 23.51], [2.686, 3.786, 12.168], [2.774, 5.958, 16.112], [2.462, 8.262, 11.533], [4.382, 1.551, 12.338], [7.543, 3.588, 16.533], [4.454, 3.927, 14.32], [6.085, 9.58, 17.066], [8.981, 5.381, 14.217], [4.581, 4.29, 18.314], [8.028, 6.885, 18.25], [3.948, 9.462, 12.696], [2.41, 10.443, 14.069], [10.005, 6.217, 16.118], [8.68, 3.578, 15.303], [2.879, 5.744, 18.367], [7.003, 6.034, 13.832], [2.907, 7.293, 19.94], [1.814, 2.195, 13.702], [3.621, 2.61, 13.548], [4.592, 3.024, 16.393], [4.988, 6.147, 14.283]]}, "structure_after_r2SCAN": {"cell_angstrom": [10.5, 10.5, 29.0], "elements": "O Si Si O O Si Si O O Si O O Si O O O O O Si O O O O O O O O O Si O O Si O O O Si Si O O O Si O O O Si O O Si O O Si Si Si O Si O O O O Si O O Si Si Si O Si Si O O O O Hf Hf O Hf Hf O O O Hf Hf O O O O O O O O O O Hf O O O Hf Hf Hf O O O O O O Hf O Hf O O O O O O O O O Hf Hf Hf O O O Hf O O O Hf O O Hf Hf Hf O O Hf O O Hf O O Hf O Hf O O Gd O Ge O O Gd O O O Gd O O Gd O O O Ge Gd Gd", "tags": "100010111110100100110000101010101110111100001000010111000110101000100110121112112212122212122221121221112221121211222221211111121211212222111122111111111111111111111", "positions_angstrom": [[10.481, 0.257, 9.678], [2.773, 7.508, 5.948], [5.548, 6.995, 6.752], [3.584, 1.217, 7.693], [2.258, 1.539, 9.833], [3.217, 6.475, 8.458], [10.139, 5.278, 10.491], [1.225, 5.185, 10.842], [4.18, 10.309, 10.138], [4.732, -0.047, 11.716], [8.32, 2.48, 9.057], [2.497, 7.604, 7.547], [1.123, 3.223, 12.588], [8.548, 8.969, 5.79], [0.393, 4.509, 6.526], [1.576, 10.372, 11.825], [6.854, 7.806, 7.264], [10.115, 5.268, 8.89], [3.721, 1.164, 9.295], [3.827, 1.398, 14.91], [9.142, 8.653, 8.36], [6.147, 5.694, 5.99], [2.276, 0.732, 5.56], [8.913, 0.657, 7.327], [0.27, 4.398, 13.181], [10.33, 0.14, 5.183], [0.427, 2.242, 11.477], [8.212, 4.478, 7.234], [1.047, 0.938, 10.735], [4.796, 1.503, 5.41], [9.141, 4.096, 11.017], [2.027, 4.667, 6.48], [2.94, 6.713, 10.006], [8.811, 9.338, 11.449], [4.903, 2.185, 9.643], [0.05, 9.358, 8.781], [5.317, 3.728, 9.48], [1.312, 1.664, 18.049], [6.32, 10.166, 11.815], [3.948, 9.207, 17.748], [6.69, 4.342, 6.691], [7.545, 0.778, 5.067], [4.416, 7.71, 5.796], [2.776, 3.269, 6.07], [7.722, 0.038, 11.109], [5.593, 3.934, 7.833], [2.401, 5.958, 5.512], [9.656, 5.201, 7.342], [9.346, 6.672, 6.731], [8.039, 1.625, 11.478], [8.824, 0.057, 5.795], [2.911, 5.185, 11.148], [9.916, 8.127, 11.352], [0.507, 8.356, 10.024], [1.202, 10.078, 5.888], [2.55, 5.073, 7.968], [4.798, 6.534, 8.112], [9.354, 6.618, 11.053], [4.136, 4.603, 10.161], [6.364, 1.635, 5.824], [6.645, 3.846, 10.423], [6.475, 1.238, 7.406], [8.041, 3.009, 10.568], [3.366, 1.736, 6.177], [7.773, 1.135, 8.389], [0.888, 9.844, 7.478], [5.024, 8.507, 16.68], [8.456, 7.984, 7.056], [6.737, 3.186, 5.579], [3.362, 6.192, 12.377], [7.458, 0.03, 9.509], [1.851, 8.677, 5.294], [4.771, 2.88, 19.647], [4.792, 2.021, 23.265], [4.632, 8.071, 15.222], [8.384, 3.009, 19.612], [1.311, 8.266, 19.569], [3.041, 0.873, 23.689], [8.612, 1.664, 18.014], [0.404, 7.931, 12.594], [3.038, 9.939, 22.162], [6.544, 9.937, 22.16], [1.156, 4.442, 18.07], [4.791, 3.274, 21.683], [8.501, 9.697, 18.189], [6.544, 8.564, 23.63], [10.042, 8.563, 23.641], [8.302, 8.526, 21.678], [4.655, 1.415, 17.989], [3.039, 6.125, 23.69], [6.413, 9.703, 19.809], [4.792, 0.55, 21.874], [10.039, 4.684, 22.166], [8.291, 5.802, 21.87], [6.542, 0.872, 23.688], [6.608, 1.919, 19.601], [8.25, 8.236, 19.535], [4.791, 7.272, 23.262], [1.391, 7.002, 15.767], [1.283, 8.526, 21.678], [8.294, 3.276, 21.681], [10.093, 9.637, 20.12], [6.451, 7.125, 19.818], [10.085, 7.163, 19.626], [1.29, 0.553, 21.873], [3.038, 4.685, 22.168], [4.79, 5.799, 21.875], [1.306, 3.112, 19.579], [6.422, 4.788, 16.267], [6.543, 3.314, 23.636], [3.018, 4.341, 20.057], [8.293, 0.553, 21.87], [1.237, 9.682, 18.162], [10.113, 1.896, 20.002], [1.29, 3.275, 21.686], [3.037, 8.565, 23.63], [6.541, 6.124, 23.688], [8.293, 2.02, 23.263], [6.541, 4.686, 22.165], [6.575, 5.638, 18.305], [4.792, 8.524, 21.678], [5.163, 7.107, 17.676], [1.251, 7.066, 17.76], [6.852, 0.526, 18.029], [1.622, 8.794, 15.111], [3.02, 1.864, 19.892], [9.942, 4.463, 19.953], [8.293, 7.272, 23.261], [3.081, 9.716, 20.074], [10.037, 3.312, 23.64], [10.142, 0.455, 18.592], [2.913, 0.424, 18.466], [1.288, 7.273, 23.262], [6.662, 4.438, 19.977], [10.038, 6.12, 23.69], [10.041, 9.934, 22.163], [10.041, 0.869, 23.691], [1.289, 5.8, 21.874], [4.791, 8.31, 19.59], [8.348, 4.236, 17.875], [6.727, 2.061, 16.462], [10.056, 5.748, 18.124], [3.041, 3.314, 23.641], [1.29, 2.019, 23.268], [2.68, 3.695, 12.058], [2.937, 5.831, 15.863], [2.378, 8.144, 11.587], [4.324, 1.435, 12.246], [7.722, 3.521, 16.298], [4.564, 3.837, 14.115], [6.255, 9.53, 16.831], [9.007, 5.463, 14.018], [4.805, 4.203, 18.139], [8.207, 6.776, 18.058], [3.946, 9.351, 12.608], [2.447, 10.393, 14.015], [10.109, 6.1, 15.97], [8.786, 3.546, 15.003], [3.067, 5.641, 18.148], [7.009, 6.042, 13.619], [3.085, 7.211, 19.702], [1.82, 2.183, 13.68], [3.627, 2.545, 13.438], [4.766, 2.963, 16.208], [4.992, 6.119, 14.129]]}, "run_times": ["melt and quench of 2 cells with the learned potential PET-MAD, 64 runs (165 atoms): 3,140 to 6,475 s each on 4 vCPUs (AMD EPYC, Intel Xeon).", "r²SCAN relaxation in VASP, 128 runs (165 atoms): 1,196 to 7,557 s each on 16 vCPUs (AMD EPYC, Intel Xeon).", "HSE06 single point in VASP, 4 runs (165 atoms): 1,632 to 2,377 s each on 16 vCPUs (AMD EPYC)."]}